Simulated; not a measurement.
{"formula": "MgMnP4O12", "space_group": "C2/c", "property": "effective masses", "method": {"name": "r²SCAN+U without spin–orbit coupling or phonons, as the bare bands' conductivity masses, averaged over each edge's carriers at 300 K", "program": "The DFT code and BoltzTraP2 26.3.1"}, "notes": ["A carrier's mass is the harmonic mean over directions.", "The distance to the next band is the least at one k-point, among the states within 0.1 eV of the edge.", "The moments are held in their order, which a real crystal may have lost at 300 K. Another order, even of nearly the same energy, can halve or double a heavy mass.", "Values are capped at 50 mₑ. A heavier mass is only rough, and the interpolation's noise can make it far too light.", "These masses can depend strongly on the U, and with the same U two codes differed by a quarter in one of our tests. Real carriers in such a crystal may hop as small polarons, which are left out.", "Coordinates of k are in the reciprocal axes of the conventional cell.", "The remaining notes are on the crystal's structure and ground state.", "In our tests on oxides of divalent Mn or Ni, the gap in r²SCAN with a U was mostly too narrow, by up to 1.8 eV.", "r²SCAN+U can choose the wrong magnetic order, or give one to a crystal that really has none."], "caution": "Some of these results are doubtful; see the notes after them.", "structure": {"cell": {"a": 11.94, "b": 8.323, "c": 10.236, "beta": 119.55}, "sites": [["Mg", "4e", 0, 0.546, 0.25], ["Mn", "4c", 0.25, 0.25, 0], ["P", "8f", 0.0098, 0.2404, 0.4796], ["P", "8f", 0.1966, 0.0107, 0.6925], ["O", "8f", 0.0281, 0.378, 0.4025], ["O", "8f", 0.0416, 0.2669, 0.9139], ["O", "8f", 0.0785, 0.1095, 0.1434], ["O", "8f", 0.1433, 0.1463, 0.5652], ["O", "8f", 0.1987, 0.4273, 0.8228], ["O", "8f", 0.2285, 0.077, 0.84]], "relaxed_in": "r²SCAN+U (U = 1.7 eV on Mn)", "starting_structure": "a calculated one from the Materials Project"}, "values": {"electron_mass_mₑ": 0.53, "electron_masses_by_direction_mₑ": {"along [101]": 0.5, "along b": 0.53, "at 10° from [10−1]": 0.57}, "electron_density_of_states_mass_mₑ": 0.52, "effective_density_of_conduction_states_at_300_K_per_cm3": 9.5e+18, "conduction_bottom_at": "Γ", "distance_to_the_next_conduction_band_of_its_spin_eV": 0.46, "hole_mass_mₑ": "over 50", "hole_masses_by_direction_mₑ": {"along c": "over 50", "along b": "over 50", "normal to the bc plane": "over 50"}, "hole_density_of_states_mass_mₑ": 24, "effective_density_of_valence_states_at_300_K_per_cm3": 2.9e+21, "valence_top_at": "zone-boundary point k = (1, 0, −0.5)", "distance_to_the_next_valence_band_of_its_spin_eV": 0.14}, "ground_state": {"method": "r²SCAN+U", "program": "dft", "energy_above_hull_meV_per_atom": 5, "magnetic_order": "antiferromagnetic"}, "notes_on_the_results": {"notes": ["Holes, whose edge lies at the zone-boundary point k = (1, 0, −0.5): 75 mₑ along c, 140 along b and 380 normal to the bc plane, with a harmonic mean of 130. Their density-of-states mass, with all bands and valleys, is 23.6 mₑ. At the edge's own wavevector, the next band of its spin lies 0.17 eV lower. Among the states within 0.1 eV of the edge, that vertical distance falls to about 0.14 eV."], "on_the_method": {"known_error": "We have no test on magnets or on bands as narrow as its holes', whose masses depend strongly on the functional and the U, and whose real carriers often hop as small polarons."}}, "run_times": {"this_property": ["r²SCAN+U single point with band energies, 5 runs (36 atoms, 100 k-points, spin-polarised): from 71 s (bands at 68 k-points) to 2.7 min (bands at 320 k-points) on 16 vCPUs (AMD EPYC), summing to 9.6 min.", "BoltzTraP2, band interpolation and Boltzmann transport (36 atoms, 6 bands, 386 irreducible k-points): 5 s on 4 vCPUs (AMD EPYC).", "Together these used 2.6 vCPU-hours."]}}